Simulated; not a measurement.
{"formula": "YCrSeO6", "space_group": "P-31c", "property": "refractive index and optical absorption", "method": {"name": "r²SCAN+U by independent particles, moved to HSE06's gap, without excitons, local fields, phonons or spin–orbit coupling", "program": "dft", "known_error": "We have no test on magnets, and in our tests on 54 other crystals with direct gaps over 1.2 eV, it missed the refractive index measured below the gap by 3% on average."}, "notes": ["In a magnet one shift for all transitions is crude, and those within an ion's own shell, which colour many such crystals, are missing.", "The onsets share the error of HSE06's gap. In our tests on 44 magnetic insulators of 3d metals, HSE06 missed the measured gap, mostly an edge of absorption, by 0.7 eV on average, and was usually too wide.", "The remaining notes are on the crystal's structure and ground state.", "In our tests on oxides, the gap in r²SCAN with a U missed measured ones by 0.5 eV on average, and was about as often too wide as too narrow.", "r²SCAN+U can choose the wrong magnetic order, or give one to a crystal that really has none."], "caution": "Some of these results are doubtful; see the notes after them.", "structure": {"cell": {"a": 4.969, "c": 9.638}, "sites": [["Y", "2b", 0, 0, 0], ["Cr", "2c", "1/3", "2/3", 0.25], ["Se", "2d", "2/3", "1/3", 0.25], ["O", "12i", 0.0249, 0.3788, 0.6437]], "relaxed_in": "r²SCAN+U (U = 1 eV on Cr)", "starting_structure": "a calculated one from the Open Quantum Materials Database"}, "values": {"refractive_index_at_long_wavelengths": 1.98, "electronic_permittivity": 3.94, "refractive_index_at_589_nm": 2.03, "refractive_index_at_589_nm_by_polarisation": {"across c": 2.06, "along c": 1.95}, "birefringence_at_long_wavelengths": 0.103, "birefringence_at_589_nm": 0.12, "abbe_number": 33, "onset_of_direct_absorption_at_1_per_μm_eV": 3.96, "onset_above_band_gap_eV": 0.14, "onset_of_direct_absorption_at_10_per_μm_eV": 4.2, "direct_absorption_at_589_nm_per_μm": 0, "efficiency_of_an_ideal_solar_cell_0.5_μm_thick_by_direct_absorption_percent": 0.0}, "ground_state": {"method": "r²SCAN+U", "program": "dft", "energy_above_hull_meV_per_atom": 39, "magnetic_order": "antiferromagnetic"}, "notes_on_the_results": {"notes": ["Every transition is moved up by 1.36 eV, which makes the least direct gap 3.91 eV, as in HSE06. The band gap in HSE06 is 3.81 eV, and without phonons nothing is absorbed between the two.", "The transition across r²SCAN+U's least direct gap is weak: its Kane energy 2|p|²/m is 0.04 eV, as a mean over polarisations (0.06 across c and 0.00 along c). That is summed over the 2 transitions within about 0.03 eV of the lowest. The first transition at that point whose mean Kane energy is 1 eV or more lies 2.69 eV higher.", "Some polarisation reaches 1 per μm at 3.93 eV, and at 4.26 eV all of them do, a spread of 0.34 eV. By axis, it is first reached at 3.94 eV across c and 4.26 eV along c.", "Up to 11 eV, the mean ε₂, smoothed by 0.1 eV, has peaks of 1.2 at 4.4 eV, 1.3 at 5.7 eV, 3.6 at 6.7 eV and 4.6 at 9.0 eV.", "The order of its spins splits polarisations that the given structure makes alike, so the spread of the onsets is unsure, and the birefringence may owe something to that order."]}, "run_times": {"this_property": ["HSE06 single point with band energies (36 atoms, 20 k-points, bands at 7 k-points, spin-polarised): 2.6 min on 16 vCPUs (AMD EPYC).", "r²SCAN+U single point with independent-particle optics (36 atoms, 128 k-points, 289 bands, k·p interpolation between the k-points, spin-polarised): 3.8 min on 16 vCPUs (AMD EPYC).", "r²SCAN+U single point with independent-particle optics (36 atoms, 128 k-points, 1 k-point for the optics, 93 empty bands, spin-polarised): 70 s on 16 vCPUs (AMD EPYC).", "Together these used 2.0 vCPU-hours."]}}